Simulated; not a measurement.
{"formula": "GdAlCO", "space_group": "R-3m", "property": "magnetic ground state among collinear orders", "method": {"name": "r²SCAN", "program": "dft", "known_error": "On compounds whose moments are Gd's in our tests, it told rightly whether a magnet has a net moment or is an antiferromagnet in 74 of 88, and gave a net moment to 14 of the 68 antiferromagnets. Its competing phases and elements may have used any of our builds. Put on one zero, their energies agreed within 0.13 meV per atom in nine of ten, but about one magnetic run in fifty ended in another state."}, "notes": ["The moments are spins alone, and a site's is that within a sphere whose radius is about 0.4 of its atom's shortest bond.", "A label such as Gd1 counts that element's sites, in the structure's order.", "The nearest spins form triangles, whose three spins can't all be opposed. So a non-collinear order, which this search leaves out, may be lower."], "caution": "Some of these results are doubtful; see the notes after them.", "values": {"magnetic_order": "ferrimagnetic", "kind_of_order_is_decided_in_this_method": true, "net_moment_μB_per_formula_unit": 3.5, "magnetisation_T": 0.74, "site_moments_μB": {"Gd1": [6.84, -6.84], "Gd2": 6.94, "C": -0.04}, "list_of_orders": [{"order": "the ground state's order (spins opposed in 2/3 of the Gd1–Gd1 pairs at 3.50 Å, none of the Gd2–Gd2 pairs at 3.50 Å and half of the Gd1–Gd2 pairs at 5.57 Å)", "energy_meV_per_magnetic_atom": -2.1}, {"order": "parallel spins", "energy_meV_per_magnetic_atom": 0}, {"order": "spins opposed in none of the Gd1–Gd1 pairs at 3.50 Å, none of the Gd2–Gd2 pairs at 3.50 Å and half of the Gd1–Gd2 pairs at 5.57 Å", "energy_meV_per_magnetic_atom": 0.4}]}, "structure": {"cell": {"a": 3.502, "c": 31.165}, "sites": [["Gd", "3a", 0, 0, 0], ["Gd", "3b", 0, 0, 0.5], ["Al", "6c", 0, 0, 0.2407], ["C", "6c", 0, 0, 0.1143], ["O", "6c", 0, 0, 0.2988]], "relaxed_in": "r²SCAN", "starting_structure": "a calculated one from the Open Quantum Materials Database"}, "ground_state": {"method": "r²SCAN", "program": "dft", "energy_above_hull_meV_per_atom": 32}, "notes_on_the_results": {"notes": ["By their coarse meshes of k-points, the list's energies can be several meV off.", "Spins are opposed in 2/3 of the Gd1–Gd1 pairs at 3.50 Å and in none of the Gd2–Gd2 pairs at 3.50 Å.", "This is the lowest state found from eight collinear starts. The list's distances and energies, per Gd, are from rougher runs with fewer k-points, on the structure relaxed from parallel spins. With the full k-points, and relaxed only where that promised a gain, this state lies 2.2 meV per Gd below parallel spins. Relaxing this order promised next to no gain, so its structure is the one to which the parallel start relaxed. The list leaves out further states, from +0.8 up.", "In r²SCAN, a gap as narrow as this crystal's is often half the real one, or less."]}}